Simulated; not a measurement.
{"formula": "AgCdCl6", "space_group": "P-1", "property": "altermagnetism and spin splitting", "method": {"name": "r²SCAN+rVV10", "program": "dft", "known_error": "Its classing of a given order agreed with a second analysis for all 137 antiferromagnets in our tests, so it is as sure as the calculated order and structure."}, "notes": ["The remaining notes are on the crystal's structure and ground state.", "Without a U, the gap in r²SCAN+rVV10 of a compound with moments on an open d shell can be several times too narrow.", "r²SCAN+rVV10 can choose the wrong magnetic order, or give one to a crystal that really has none."], "values": {"is_altermagnet": false, "largest_spin_moment_within_a_sphere_μB": 0.38}, "structure": {"cell": {"a": 3.887, "b": 6.517, "c": 8.807, "alpha": 103.73, "beta": 90.56, "gamma": 93.42}, "sites": [["Ag", "1a", 0, 0, 0], ["Cd", "1e", 0.5, 0.5, 0], ["Cl", "2i", 0.0033, 0.6316, 0.8389], ["Cl", "2i", 0.4143, 0.1204, 0.8248], ["Cl", "2i", 0.4543, 0.3569, 0.5199]], "relaxed_in": "r²SCAN+rVV10", "starting_structure": "a calculated one from the Alexandria database"}, "ground_state": {"method": "r²SCAN+rVV10", "program": "dft", "energy_above_hull_meV_per_atom": 36, "magnetic_order": "antiferromagnetic"}, "notes_on_the_results": {"notes": ["In the calculated order, spins are opposed in all of the Ag–Ag pairs at 3.89 Å. The real crystal's pattern can be another.", "It isn't an altermagnet, since a translation takes one spin's atoms to the other's, which makes the two spins' bands the same at every k-point. None of the orders that were searched is one."]}}